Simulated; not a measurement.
{"formula": "La2AgAlS5", "space_group": "Cmc2_1", "property": "orbital make-up of the electronic states", "method": {"name": "r²SCAN, with Löwdin's projections of the states", "program": "our DFT code", "known_error": "In our tests on 61 crystals, our DFT code and VASP agreed within 0.05 eV on a centre and 1 point on a share nine times in ten, but another choice of orbitals often changes a share by 10 to 60% of itself, and typically moves a centre by 0.1 eV, or by 0.3 for an early metal's d and 0.7 for a metal's p."}, "notes": ["Our DFT code projects the states on free atoms' orbitals, made orthogonal by Löwdin's method, and our own script averages over energy, so counts and shares are approximate.", "A shell's centre is the mean energy of the middle 80% of its filled states, over all its element's atoms, and its marks are the means around their 10% and 90% points. Its count includes its share of the bonds, so a formally empty shell has one too.", "Energies are from the valence-band top, and states are counted down to −12 eV, or −17 for La 5d, Al 3p and S 3p. A shell may have gaps between its marks, so its centre is a mean and needn't be a level. Weight in a distant band can pull a mark far out, and the centre too.", "The shares of the highest filled and the lowest empty state are means over any states that are degenerate with them. Those within 0.3 eV can differ, since a flatter band nearby can outweigh that state.", "The rest of the states lies in shells that aren't named, such as most elements' outer s, or in no orbital, as between the atoms. Most metals' empty p shells aren't projected on, so their neighbours' counts and shares take in part of that weight.", "The d shell of La is wide enough to take in part of the neighbours' states, so its weight in the filled states can be too high.", "The f shell of La is empty in the free atom, so its count is mixed in from other states, and its weight in the filled states depends much on the projection.", "r²SCAN puts the empty f levels of La too low, so their share of the lowest empty states can be too high.", "The remaining notes are on the crystal's structure and ground state.", "r²SCAN puts Cu's and Ag's filled d levels too high, so such a compound's gap is typically 0.6 to 1.1 eV too narrow, and can close."], "values": {"filled_shells": {"Ag 4d": {"electrons_per_atom": 9.9, "centre_eV": -2.86, "lower_mark_eV": -3.9, "upper_mark_eV": -0.8}, "La 5d": {"electrons_per_atom": 1.7, "centre_eV": null, "lower_mark_eV": null, "upper_mark_eV": -1.0}, "La 4f": {"electrons_per_atom": 0.2, "centre_eV": -1.6, "lower_mark_eV": -4.2, "upper_mark_eV": -0.2}, "Al 3p": {"electrons_per_atom": 1.6, "centre_eV": null, "lower_mark_eV": null, "upper_mark_eV": -2.3}, "S 3p": {"electrons_per_atom": 4.8, "centre_eV": -2.49, "lower_mark_eV": -4.5, "upper_mark_eV": -0.6}}, "shares_within_0.3_eV_of_the_valence_band_top_percent": {"S 3p": 63, "Ag 4d": 24, "La 5d": 6, "La 4f": 3, "the rest": 4}, "shares_within_0.3_eV_of_the_conduction_band_bottom_percent": {"La 5d": 67, "La 4f": 11, "S 3p": 10, "Al 3p": 3, "Ag 4d": 1, "the rest": 9}, "shares_of_the_highest_filled_state_percent": {"S 3p": 66, "Ag 4d": 23, "La 4f": 4, "La 5d": 3, "the rest": 4}, "shares_of_the_lowest_empty_state_percent": {"La 5d": 70, "La 4f": 9, "S 3p": 8, "Al 3p": 3, "the rest": 10}}, "structure": {"cell": {"a": 3.964, "b": 17.473, "c": 11.483}, "sites": [["Ag", "4a", 0, 0.2247, 0], ["La", "4a", 0, 0.1217, 0.3403], ["La", "4a", 0, 0.1279, 0.7221], ["Al", "4a", 0, 0.4332, 0.5742], ["S", "4a", 0, 0.0417, 0.9756], ["S", "4a", 0, 0.293, 0.3481], ["S", "4a", 0, 0.3189, 0.6644], ["S", "4a", 0, 0.3673, 0.0259], ["S", "4a", 0, 0.4975, 0.7458]], "relaxed_in": "r²SCAN", "starting_structure": "a calculated one from the Alexandria database"}, "ground_state": {"method": "r²SCAN", "program": "our DFT code", "energy_above_hull_meV_per_atom": 48, "magnetic_order": "none"}, "notes_on_the_results": {"notes": ["Part of La 5d lies far down, among the s bands, which pull its lower mark down to −12.0 eV, and can pull its centre too, which comes out at −3.67 eV, so neither is given as a value.", "Part of Al 3p lies far down, among the s bands, which pull its lower mark down to −13.0 eV, and can pull its centre too, which comes out at −6.84 eV, so neither is given as a value."]}, "run_times": {"this_property": ["Our DFT code, r²SCAN single point with density of states (18 atoms, 147 k-points, 980-point k-mesh for the density of states): 87 s on 16 vCPUs (AMD EPYC)."]}}